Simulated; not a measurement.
{"formula": "TlTc(SO4)2", "space_group": "R-3", "property": "effective masses", "method": {"name": "r²SCAN without spin–orbit coupling or phonons, as the bare bands' conductivity masses, averaged over each edge's carriers at 300 K", "program": "The DFT code and BoltzTraP2 26.3.1"}, "notes": ["A carrier's mass is the harmonic mean over directions.", "The distance to the next band is the least at one k-point, among the states within 0.1 eV of the edge.", "The masses are averaged over magnetic domains.", "A density-of-states mass is that of one band with both spins which would hold as many carriers.", "Spin–orbit coupling on its heavy atoms can change the masses markedly.", "The moments are held in their order, which a real crystal may have lost at 300 K. Another order, even of nearly the same energy, can halve or double a heavy mass.", "Values are capped at 50 mₑ. A heavier mass is only rough, and the interpolation's noise can make it far too light.", "Coordinates of k are in the reciprocal axes of the conventional cell.", "The remaining notes are on the crystal's structure and ground state.", "r²SCAN can choose the wrong magnetic order, or give one to a crystal that really has none."], "caution": "Some of these results are doubtful; see the notes after them.", "structure": {"cell": {"a": 4.825, "c": 25.203}, "sites": [["Tl", "3a", 0, 0, 0], ["Tc", "3b", 0, 0, 0.5], ["S", "6c", 0, 0, 0.2359], ["O", "6c", 0, 0, 0.2936], ["O", "18f", 0.021, 0.3013, 0.2161]], "relaxed_in": "r²SCAN", "starting_structure": "a calculated one from the Alexandria database"}, "values": {"electron_mass_mₑ": 9.7, "electron_masses_by_direction_mₑ": {"in the ab plane": 6.6, "along c": "over 50"}, "electron_density_of_states_mass_mₑ": 5.3, "effective_density_of_conduction_states_at_300_K_per_cm3": 3.1e+20, "conduction_bottom_at": "zone-boundary point k = (0.5, 0, 0.5)", "distance_to_the_next_conduction_band_of_its_spin_eV": 0.25, "distance_to_the_conduction_bottom_of_the_other_spin_eV": 1.27, "hole_mass_mₑ": 9.5, "hole_masses_by_direction_mₑ": {"in the ab plane": 7.0, "along c": 32}, "hole_density_of_states_mass_mₑ": 6.8, "effective_density_of_valence_states_at_300_K_per_cm3": 4.4e+20, "valence_top_at": "near k = (0.35, −0.3, 1.47)", "distance_to_the_next_valence_band_of_its_spin_eV": 2.73, "distance_to_the_valence_top_of_the_other_spin_eV": 0.78}, "ground_state": {"method": "r²SCAN", "program": "dft", "energy_above_hull_meV_per_atom": 21, "magnetic_order": "ferromagnetic", "kind_of_order_is_decided_in_this_method": false}, "notes_on_the_results": {"notes": ["Electrons, whose edge lies at the zone-boundary point k = (0.5, 0, 0.5): 6.64 mₑ in the ab plane and 130 along c, with a harmonic mean of 9.71. Their density-of-states mass, that of one band with both spins which would hold as many carriers as all their valleys do, is 5.34 mₑ. At the edge's own wavevector, the next band of its spin lies 0.38 eV higher. Among the states within 0.1 eV of the edge, that vertical distance falls to about 0.25 eV. The other spin's edge lies about 1.27 eV higher.", "The gap of these bands, 0.69 eV, is well under HSE06's, 2.35, so their edges may be other states than the real ones, or have other shapes.", "The remaining notes are on the crystal's structure and ground state.", "The magnetic order is undecided, since the lowest states are too close to rank with confidence.", "A distortion to a lower symmetry strains the crystal by up to 0.6% and shifts atoms by up to 0.07 Å, which is averaged out in the structure that is given.", "Without a U, the gap in r²SCAN of a compound with moments on an open d shell can be several times too narrow."], "on_the_method": {"known_error": "We have no test on magnets or on bands as narrow as its electrons' and holes', whose masses depend strongly on the functional, and whose real carriers often hop as small polarons."}}, "run_times": {"this_property": ["r²SCAN single point with band energies, 5 runs (12 atoms, 256 k-points, spin-polarised): from 20 s (bands at 1 k-point) to 52 s (bands at 288 k-points) on 16 vCPUs (Intel Xeon), summing to 2.8 min.", "BoltzTraP2, band interpolation and Boltzmann transport (12 atoms, 3 bands, 429 irreducible k-points): 5 s on 4 vCPUs (AMD EPYC).", "Together these used 45 vCPU-minutes."]}}